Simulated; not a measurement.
{"formula": "Rh5Al2Si", "space_group": "Pbam", "property": "orbital make-up of the electronic states", "method": {"name": "r²SCAN, with Löwdin's projections of the states", "program": "our DFT code", "known_error": "In our tests on 61 crystals, our DFT code and VASP agreed within 0.05 eV on a centre and 1 point on a share nine times in ten, but another choice of orbitals often changes a share by 10 to 60% of itself, and typically moves a centre by 0.1 eV, or by 0.3 for an early metal's d and 0.7 for a metal's p."}, "notes": ["Our DFT code projects the states on free atoms' orbitals, made orthogonal by Löwdin's method, and our own script averages over energy, so counts and shares are approximate.", "A shell's centre is the mean energy of the middle 80% of its filled states, over all its element's atoms, and its marks are the means around their 10% and 90% points. Its count includes its share of the bonds, so a formally empty shell has one too.", "Energies are from the Fermi level, and states are counted down to −12 eV, or −17 for Al 3p and Si 3p. A shell may have gaps between its marks, so its centre is a mean and needn't be a level. Weight in a distant band can pull a mark far out, and the centre too.", "Densities of states are of both spins, and are converged to about 5%, except beside narrow peaks and in dips. Those at the Fermi level are averaged over about 0.1 eV, so beside a steep edge they take in its tail.", "The rest of the states lies in shells that aren't named, such as most elements' outer s, or in no orbital, as between the atoms. Most metals' empty p shells aren't projected on, so their neighbours' counts and shares take in part of that weight."], "structure": {"cell": {"a": 5.225, "b": 10.015, "c": 4.053}, "sites": [["Rh", "2a", 0, 0, 0], ["Rh", "4g", 0.1319, 0.2743, 0], ["Rh", "4h", 0.1649, 0.6074, 0.5], ["Al", "4h", 0.1388, 0.8618, 0.5], ["Si", "2c", 0, 0.5, 0]], "relaxed_in": "r²SCAN", "starting_structure": "a calculated one from the Alexandria database"}, "values": {"filled_shells": {"Rh 4d": {"electrons_per_atom": 8.4, "centre_eV": -2.9, "lower_mark_eV": -5.4, "upper_mark_eV": -0.9}, "Al 3p": {"electrons_per_atom": 2.0, "centre_eV": -4.14, "lower_mark_eV": -7.4, "upper_mark_eV": -1.3}, "Si 3p": {"electrons_per_atom": 2.6, "centre_eV": -4.6, "lower_mark_eV": -7.1, "upper_mark_eV": -1.3}}, "states_at_the_fermi_level_per_eV_per_atom": 0.37, "mean_states_per_eV_per_atom_in_ranges_from_the_fermi_level": {"−1.5 to 0 eV": 0.87, "−0.3 to 0 eV": 0.41, "0 to 0.3 eV": 0.53, "0 to 1.5 eV": 0.35}, "shares_at_the_fermi_level_percent": {"Rh 4d": 88, "Al 3p": 3, "Si 3p": 3, "the rest": 6}, "states_at_the_fermi_level_per_eV_per_atom_of_its_element": {"Rh 4d": 0.53, "Al 3p": 0.048, "Si 3p": 0.086}}, "ground_state": {"method": "r²SCAN", "program": "our DFT code", "energy_above_hull_meV_per_atom": 0, "magnetic_order": "none"}, "notes_on_the_results": {"notes": ["Within 1.5 eV of the Fermi level the density of states, per eV and atom and averaged over about 0.1 eV, is highest (1.37) at the lower end of that range. Within 1.5 eV of the Fermi level it is lowest (0.19) at +1.10 eV."]}, "run_times": {"this_property": ["Our DFT code, r²SCAN single point with density of states (16 atoms, 252 k-points, 1,456-point k-mesh for the density of states): 39 s on 16 vCPUs (AMD EPYC)."]}}